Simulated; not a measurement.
{"subject": "Diffusion of Mo in place of Ni, with one Ni vacancy, along the coincidence interface of NiAl(110) with O-terminated α-quartz SiO2(0001)", "series": ["Vacancies, alone or with a guest, diffusing along the coincidence interface of NiAl(110) with O-terminated α-quartz SiO2(0001), in which the moving element changes", "Diffusion of Mo in place of Ni, with one Ni vacancy, along interfaces of NiAl (CsCl type), in which the liner or cap changes"], "method": "Plane-wave PAW r²SCAN in our DFT code, at a cutoff of 540 eV, with no spin–orbit coupling, zero-point energy, tunnelling or entropy. The periodic cell has 320 sites and one defect, 8.6 Å from its images. Its size is fixed, as are the atoms at its second interface, 12.1 Å away through the NiAl and 10.9 Å on the other side. The perfect crystal's cell has 128 sites, and meshes that are about as dense. The perfect crystal's lowest form was also relaxed in r²SCAN in a cell of 432 sites. That changes its lowest energy by -0.11 eV in r²SCAN, and the segregation energies count from there. PBEsol and RPBE take r²SCAN's change. The perfect crystal's barriers are still the smaller cell's. A learned potential proposed the defect's forms and the hops between them, some of several atoms at once, from 4.5 Å into the NiAl, where heights are negative, to 1.0 Å beyond the interface. The guest wasn't tried on the sites of the SiO2 or inside that, where it may lie lower. An optimiser of ours then relaxed on r²SCAN's forces the forms that might be lowest, and the forms and saddles of the lowest routes, aiming at 0.03 eV/Å, on 2 k-points and with a Gaussian smearing of 0.25 eV. Those runs had no spin. It passed by those of the host's hops that the potential, corrected by the case's DFT results, put about 0.3 eV or more under their route's top. For some lesser hop it found only a path that stays under the route's top, and no saddle. Hops in which atoms pass from site to site in a ring round the cell, or that take an antisite about half its width from the rest of the defect, were left out. Each relaxed hop was traced from end to end, in steps that move no atom by more than about 1 Å, so a short one may have no points but its ends and its top. No frequencies were calculated. Each energy is a single point on 14 k-points, with a search for lower electronic states, extrapolated from a smearing of 0.15 eV. There the program solves a few k-points and interpolates to the rest, and the search's trials take a coarser mesh. The other methods are such single points on r²SCAN's deciding structures, on 14 k-points, scaled to their own volume of NiAl: PBEsol (510 eV, lengths × 0.9993) and RPBE (510 eV, lengths × 1.0186). Lengths, charges and moments are r²SCAN's. A route is a chain of hops that carries Mo on without end, at least partly along the named direction, and its migration barrier is its highest point over that defect's lowest form. A guest and its vacancy or extra atom travel together, within about half the cell's width, so routes on which they part are left out. Of the host's atoms only Ni was sent from site to site, so forms and routes with antisites weren't sought, though any that turned up count. They could raise or lower the barrier. Each migration barrier counts from the lowest state in its own cell, so where the interface binds the mover it can have a higher one than the crystal and still carry more.", "known_errors": "In random cases without a gap, a second search, twice as hard and on another potential, changed the easiest direction's value by 0.03 eV on average (2% of the mean value), and by over 0.1 eV in 4 of 32, and the other direction's by 0.02 eV on average (1% of the mean value), and by over 0.1 eV in 3 of 32. In tests, mostly of metals' grain boundaries, a new search in a cell of about twice the area changed the easiest direction's value by 0.15 eV on average (8% of the mean value), and by over 0.1 eV in 7 of 12, and the other direction's by 0.13 eV on average (6% of the mean value), and by over 0.1 eV in 3 of 11. One ordered boundary or interface at 0 K isn't a real one, which is more disordered and has many routes. ", "lab_check": "This sort missed its lab check, of activation energies along wires' interfaces. Differences between liners or caps were off by 0.39 eV, or 128% of their measured size. Real liners and caps are often amorphous, and ours are crystals.", "clean_interface": {"method": "r²SCAN", "surface_cells_of_wire_and_partner": [15, 8], "angle_between_their_shortest_lattice_vectors_deg": 30.0, "wire_strain_percent": 0, "partner_principal_strains_percent": [2.9, 0.8], "wire_thickness_A": 12.1, "partner_thickness_A": 10.9, "wire_atoms_in_a_full_layer": 30, "wire_atoms_added_at_the_interface": 4, "wires_outer_layers": [{"atoms": 5, "spacing_from_the_partners_first_layer_A": 0.46}, {"atoms": 29, "spacing_from_the_partners_first_layer_A": 2.39}], "pairs_across_the_interface": {"Al-O": {"shortest_A": 1.72, "within_2.24_A": {"pairs_per_nm2": 14.4, "mean_A": 1.88}}, "Al-Si": {"shortest_A": 2.82}, "Ni-O": {"shortest_A": 2.18, "within_2.28_A": {"pairs_per_nm2": 1.1, "mean_A": 2.21}}, "Ni-Si": {"shortest_A": 3.21}}, "work_of_separation_J_m2": 5.68, "parted_face": "The faces keep the interface's own arrangement or number of atoms, so they aren't both perfect.", "work_of_adhesion_against_a_perfect_face_J_m2": 5.0, "work_of_parting_one_layer_within_the_wire_J_m2": 3.37, "bonds_that_the_partners_bare_face_formed_A": {"O-O": [1.44, 1.61, 1.61, 1.61, 1.61, 1.62, 1.62]}, "partner": "Every layer of it has distorted, by 0.31 to 1.19 Å.", "found_by": "learned potentials' searches over translations and the number of the wire's formula units, with the lowest forms relaxed in r²SCAN. The orientation and termination were chosen, and the interface was kept sharp.", "antisites": "The clean interface already has Ni on sites of the crystal's Al (1.3 to 1.6 Å from the plane). Sites here are named by their atoms in the clean cell. So a guest or vacancy in such an atom's place is really on the other sublattice, and its binding includes that antisite's removal, while the other element in its place restores the crystal's order."}, "doubts": ["Some of these results are doubtful; see the notes after them."], "in_the_perfect_crystal": [{"defect": "Mo in place of Ni, with one Ni vacancy", "searched": {"PET-MAD": {"starts": 20, "forms": 4, "paths": 10}, "r²SCAN": {"forms": 3, "paths": 2}}, "forms": [{"form": "A", "Mo": {"neighbours_A": {"Al": [2.55, 2.55, 2.55, 2.55, 2.55, 2.55, 2.56, 2.56], "Ni": [2.89, 2.89, 2.9, 2.9, 2.91, 2.92]}, "next_atom_beyond_those_A": 4.05, "Voronoi_volume_A3": 12.6, "from_the_nearest_Ni_site_A": 0.03, "Bader_charge_e": -2.72}, "emptiest_Ni_site_before_it_was_emptied": {"neighbours_A": {"Al": [2.48, 2.48, 2.48, 2.48, 2.48, 2.48, 2.48, 2.48], "Ni": [2.86, 2.86, 2.86, 2.86, 2.86, 2.86]}, "next_atom_beyond_those_A": 4.05, "Voronoi_volume_A3": 11.7}, "nearest_atom_to_that_site_now_A": 2.4, "Mo_to_that_A": 4.02, "over_the_lowest_form_eV": {"r²SCAN": 0.0}}, {"form": "B", "Mo": {"neighbours_A": {"Al": [2.54, 2.54, 2.54, 2.55, 2.55, 2.55, 2.56, 2.6], "Ni": [2.89, 2.89, 2.89, 2.91, 2.92, 2.92]}, "next_atom_beyond_those_A": 4.06, "Voronoi_volume_A3": 12.6, "from_the_nearest_Ni_site_A": 0.02, "Bader_charge_e": -2.72}, "emptiest_Ni_site_before_it_was_emptied": {"neighbours_A": {"Al": [2.48, 2.48, 2.48, 2.48, 2.48, 2.48, 2.48, 2.48], "Ni": [2.86, 2.86, 2.86, 2.86, 2.86, 2.86]}, "next_atom_beyond_those_A": 4.05, "Voronoi_volume_A3": 11.7}, "nearest_atom_to_that_site_now_A": 2.34, "Mo_to_that_A": 4.94, "over_the_lowest_form_eV": {"r²SCAN": 0.1}}, {"form": "C", "Mo": {"neighbours_A": {"Al": [2.54, 2.54, 2.54, 2.54, 2.54, 2.54, 2.54, 2.54], "Ni": [2.85, 2.89, 2.89, 2.89, 2.9]}, "next_atom_beyond_those_A": 4.05, "Voronoi_volume_A3": 12.7, "from_the_nearest_Ni_site_A": 0.05, "Bader_charge_e": -3.14}, "emptiest_Ni_site_before_it_was_emptied": {"neighbours_A": {"Al": [2.48, 2.48, 2.48, 2.48, 2.48, 2.48, 2.48, 2.48], "Ni": [2.86, 2.86, 2.86, 2.86, 2.86, 2.86]}, "next_atom_beyond_those_A": 4.05, "Voronoi_volume_A3": 11.7}, "nearest_atom_to_that_site_now_A": 2.43, "Mo_to_that_A": 2.91, "over_the_lowest_form_eV": {"r²SCAN": 0.38}}], "main_hops": [{"hop": 1, "between_forms": ["C", "C"], "atoms_that_move_A": [["Mo", 2.96]], "Mo_at_the_top": {"neighbours_A": {"Al": [2.42, 2.42, 2.42, 2.42]}, "next_atom_beyond_those_A": 3.17, "Voronoi_volume_A3": 16.4}, "top_over_its_two_ends_eV": {"r²SCAN": [2.08, 2.08]}, "top_over_the_lowest_form_eV": {"r²SCAN": 2.46}}, {"hop": 2, "between_forms": ["A", "C"], "atoms_that_move_A": [["Ni", 2.97]], "Ni_at_the_top": {"neighbours_A": {"Al": [2.22, 2.23, 2.29, 2.31]}, "next_atom_beyond_those_A": 2.99, "Voronoi_volume_A3": 15.4}, "top_over_its_two_ends_eV": {"r²SCAN": [2.75, 2.37]}, "top_over_the_lowest_form_eV": {"r²SCAN": 2.75}}], "lowest_route_in_any_direction": {"hops_in_a_repeat": 5, "repeat_A": 2.86, "highest_hop": 2, "migration_barrier_eV": {"r²SCAN": 2.75, "PBEsol": 2.61, "RPBE": 2.35}}}], "at_the_interface": [{"defect": "Mo in place of Ni, with one Ni vacancy", "searched": {"PET-MAD": {"starts": 292, "forms": 354, "paths": 465}, "r²SCAN": {"forms": 77, "paths": 37, "further_tops_looked_at": 15}}, "forms": [{"form": "A", "Mo": {"height_A": -1.14, "neighbours_A": {"O": [2.14], "Ni": [2.4, 2.81, 2.82], "Al": [2.55, 2.63, 2.65, 2.68, 2.74]}, "next_atom_beyond_those_A": 2.96, "Voronoi_volume_A3": 13.5, "from_the_nearest_Ni_site_A": 0.29, "moment_muB": 0.38}, "emptiest_Ni_site_before_it_was_emptied": {"height_A": -1.4, "neighbours_A": {"O": [2.35], "Al": [2.37, 2.37, 2.38, 2.6, 2.6], "Ni": [2.45, 2.75, 2.78, 2.79, 2.86]}, "next_atom_beyond_those_A": 3.35, "Voronoi_volume_A3": 13.6}, "nearest_atom_to_that_site_now_A": 2.18, "Mo_to_that_A": 3.83, "over_the_lowest_form_eV": {"r²SCAN": 0.0}}, {"form": "B", "Mo": {"height_A": -1.14, "neighbours_A": {"O": [2.13], "Ni": [2.4, 2.8], "Al": [2.55, 2.64, 2.65, 2.67, 2.74]}, "next_atom_beyond_those_A": 2.84, "Voronoi_volume_A3": 13.5, "from_the_nearest_Ni_site_A": 0.28, "Bader_charge_e": -0.61, "moment_muB": 0.45}, "emptiest_Ni_site_before_it_was_emptied": {"height_A": -1.4, "neighbours_A": {"O": [2.35], "Al": [2.37, 2.37, 2.38, 2.6, 2.6], "Ni": [2.45, 2.75, 2.78, 2.79, 2.86]}, "next_atom_beyond_those_A": 3.35, "Voronoi_volume_A3": 13.6}, "nearest_atom_to_that_site_now_A": 2.19, "Mo_to_that_A": 3.85, "over_the_lowest_form_eV": {"r²SCAN": 0.04}}, {"form": "C", "Mo": {"height_A": -3.15, "neighbours_A": {"Ni": [2.29, 2.73, 3.0, 3.03, 3.06], "Al": [2.54, 2.54, 2.56, 2.57, 2.68, 2.7, 2.74]}, "next_atom_beyond_those_A": 3.85, "Voronoi_volume_A3": 13.6, "from_the_nearest_Ni_site_A": 0.33}, "emptiest_Ni_site_before_it_was_emptied": {"height_A": -1.73, "neighbours_A": {"Al": [2.33, 2.33, 2.39, 2.4, 2.44], "Ni": [2.43, 2.45, 2.62, 2.66, 2.87, 2.93], "O": [2.98]}, "next_atom_beyond_those_A": 3.53, "Voronoi_volume_A3": 11.6}, "nearest_atom_to_that_site_now_A": 2.2, "Mo_to_that_A": 2.35, "over_the_lowest_form_eV": {"r²SCAN": 0.71}}, {"form": "D", "Mo": {"height_A": -1.36, "neighbours_A": {"O": [2.42], "Ni": [2.45, 2.5, 2.75, 2.84, 2.9, 2.96], "Al": [2.58, 2.61, 2.61, 2.65, 2.67]}, "next_atom_beyond_those_A": 3.26, "Voronoi_volume_A3": 13.4, "from_the_nearest_Ni_site_A": 0.34, "Bader_charge_e": -0.59, "moment_muB": 0.72}, "emptiest_Ni_site_before_it_was_emptied": {"height_A": -1.55, "neighbours_A": {"Al": [2.29, 2.31, 2.48, 2.52, 2.61], "Ni": [2.48, 2.59, 2.74]}, "next_atom_beyond_those_A": 2.88, "Voronoi_volume_A3": 14.7}, "nearest_atom_to_that_site_now_A": 2.16, "Mo_to_that_A": 4.02, "over_the_lowest_form_eV": {"r²SCAN": 0.76}}, {"form": "E", "Mo": {"height_A": -0.98, "neighbours_A": {"O": [2.37, 2.59], "Ni": [2.56, 2.88, 2.99, 3.04, 3.1], "Al": [2.57, 2.6, 2.63, 2.66, 2.67, 2.75]}, "next_atom_beyond_those_A": 3.43, "Voronoi_volume_A3": 14.2, "from_the_nearest_Ni_site_A": 0.47, "Bader_charge_e": -0.89, "moment_muB": 0.56}, "emptiest_Ni_site_before_it_was_emptied": {"height_A": -1.39, "neighbours_A": {"O": [2.24], "Al": [2.38, 2.42, 2.42, 2.52, 2.64, 2.71], "Ni": [2.67, 2.75]}, "next_atom_beyond_those_A": 2.9, "Voronoi_volume_A3": 13.5}, "nearest_atom_to_that_site_now_A": 2.34, "Mo_to_that_A": 4.01, "over_the_lowest_form_eV": {"r²SCAN": 1.05}}, {"form": "F", "Mo": {"height_A": -1.01, "neighbours_A": {"O": [2.24, 2.61], "Ni": [2.4], "Al": [2.53, 2.64, 2.68, 2.72, 2.73]}, "next_atom_beyond_those_A": 2.92, "Voronoi_volume_A3": 15.3, "from_the_nearest_Ni_site_A": 0.56, "Bader_charge_e": -0.62, "moment_muB": 0.59}, "emptiest_Ni_site_before_it_was_emptied": {"height_A": -1.7, "neighbours_A": {"Al": [2.33, 2.36, 2.39, 2.44, 2.44], "Ni": [2.43, 2.48, 2.57, 2.72, 2.8]}, "next_atom_beyond_those_A": 2.93, "Voronoi_volume_A3": 11.9}, "nearest_atom_to_that_site_now_A": 2.09, "Mo_to_that_A": 3.95, "over_the_lowest_form_eV": {"r²SCAN": 1.24}}, {"form": "G", "Mo": {"height_A": -3.02, "neighbours_A": {"Ni": [2.48, 2.78, 2.9, 2.99, 2.99, 3.1], "Al": [2.54, 2.54, 2.55, 2.57, 2.65, 2.65, 2.67, 2.68]}, "next_atom_beyond_those_A": 3.72, "Voronoi_volume_A3": 13.0, "from_the_nearest_Ni_site_A": 0.31}, "emptiest_Ni_site_before_it_was_emptied": {"height_A": -3.21, "neighbours_A": {"Al": [2.44, 2.45, 2.48, 2.53, 2.55, 2.56, 2.63, 2.66], "Ni": [2.69, 2.72, 2.75, 2.79, 2.92]}, "next_atom_beyond_those_A": 3.18, "Voronoi_volume_A3": 12.1}, "nearest_atom_to_that_site_now_A": 2.2, "Mo_to_that_A": 3.76, "host_atoms_well_off_their_sites": 1, "over_the_lowest_form_eV": {"r²SCAN": 1.42}}, {"form": "H", "Mo": {"height_A": -3.18, "neighbours_A": {"Ni": [2.33, 2.51, 3.0, 3.01, 3.05], "Al": [2.52, 2.57, 2.57, 2.62, 2.65, 2.7, 2.88]}, "next_atom_beyond_those_A": 3.83, "Voronoi_volume_A3": 14.3, "from_the_nearest_Ni_site_A": 0.3}, "emptiest_Ni_site_before_it_was_emptied": {"height_A": -3.21, "neighbours_A": {"Al": [2.44, 2.45, 2.48, 2.53, 2.55, 2.56, 2.63, 2.66], "Ni": [2.69, 2.72, 2.75, 2.79, 2.92]}, "next_atom_beyond_those_A": 3.18, "Voronoi_volume_A3": 12.1}, "nearest_atom_to_that_site_now_A": 2.25, "Mo_to_that_A": 2.73, "over_the_lowest_form_eV": {"r²SCAN": 1.82}}, {"form": "I", "Mo": {"height_A": -1.03, "neighbours_A": {"O": [2.4, 2.69], "Ni": [2.55, 2.82, 2.98, 3.04, 3.09], "Al": [2.6, 2.61, 2.62, 2.67, 2.71, 2.73]}, "next_atom_beyond_those_A": 3.38, "Voronoi_volume_A3": 14.5, "from_the_nearest_Ni_site_A": 0.43, "Bader_charge_e": -0.88, "moment_muB": 0.61}, "emptiest_Ni_site_before_it_was_emptied": {"height_A": -3.15, "neighbours_A": {"Al": [2.47, 2.48, 2.5, 2.51, 2.51, 2.56, 2.58, 2.6], "Ni": [2.59, 2.77, 2.79, 2.94, 2.99, 3.01]}, "next_atom_beyond_those_A": 3.39, "Voronoi_volume_A3": 12.1}, "nearest_atom_to_that_site_now_A": 2.33, "Mo_to_that_A": 4.08, "over_the_lowest_form_eV": {"r²SCAN": 1.98}}, {"form": "J", "Mo": {"height_A": -3.17, "neighbours_A": {"Ni": [2.34, 2.41, 2.58, 2.61, 2.69], "Al": [2.69, 2.79, 2.85, 2.92, 2.99, 3.03]}, "next_atom_beyond_those_A": 3.59, "Voronoi_volume_A3": 15.8, "from_the_nearest_Ni_site_A": 2.21}, "antisites": ["Mo on Al, 2.5 Å from the empty site"], "atoms_between_sites": ["Al", "Al", "O"], "element_of_the_empty_site": "Ni", "emptiest_Ni_site_before_it_was_emptied": {"height_A": -3.24, "neighbours_A": {"Al": [2.45, 2.47, 2.48, 2.48, 2.52, 2.53, 2.55, 2.55], "Ni": [2.67, 2.7, 2.83, 2.87, 2.9, 2.99]}, "next_atom_beyond_those_A": 3.94, "Voronoi_volume_A3": 11.8}, "nearest_atom_to_that_site_now_A": 2.34, "Mo_to_that_A": 2.65, "host_atoms_well_off_their_sites": 2, "over_the_lowest_form_eV": {"r²SCAN": 2.28}}], "main_hops": [{"hop": 1, "between_forms": ["F", "D"], "atoms_that_move_A": [["Mo", 3.9]], "Mo_at_the_top": {"height_A": -1.43, "neighbours_A": {"Ni": [2.3, 2.46, 2.53], "O": [2.44], "Al": [2.56, 2.63]}, "next_atom_beyond_those_A": 2.91, "Voronoi_volume_A3": 17.2, "moment_muB": 1.47}, "top": "A saddle that converged only to 0.21 eV/Å.", "top_over_its_two_ends_eV": {"r²SCAN": [1.43, 1.91]}, "top_over_the_lowest_form_eV": {"r²SCAN": 2.67}}, {"hop": 2, "between_forms": ["one that isn't listed", "one that isn't listed"], "atoms_that_move_A": [["Ni", 2.95]], "Ni_at_the_top": {"height_A": -1.47, "neighbours_A": {"O": [2.03], "Al": [2.22, 2.35], "Mo": [2.46]}, "next_atom_beyond_those_A": 2.71, "Voronoi_volume_A3": 15.6, "moment_muB": 0.34}, "top_over_the_lowest_form_eV": {"r²SCAN": 2.93}}, {"hop": 3, "between_forms": ["C", "H"], "atoms_that_move_A": [["Ni", 3.76]], "Ni_at_the_top": {"height_A": -1.38, "neighbours_A": {"Ni": [2.26], "Al": [2.29, 2.29, 2.53], "O": [2.51], "Mo": [2.54]}, "next_atom_beyond_those_A": 2.86, "Voronoi_volume_A3": 14.5}, "top_over_its_two_ends_eV": {"r²SCAN": [2.29, 1.18]}, "top_over_the_lowest_form_eV": {"r²SCAN": 3.0}}, {"hop": 4, "between_forms": ["one that isn't listed", "one that isn't listed"], "atoms_that_move_A": [["Ni", 4.11]], "Ni_at_the_top": {"height_A": 0.25, "neighbours_A": {"Al": [2.21, 2.23], "O": [2.25]}, "next_atom_beyond_those_A": 2.67, "Voronoi_volume_A3": 17.6, "Bader_charge_e": -0.74}, "top_over_the_lowest_form_eV": {"r²SCAN": 3.4}}, {"hop": 5, "between_forms": ["I", "E"], "atoms_that_move_A": [["Ni", 3.9]], "Ni_at_the_top": {"height_A": -1.56, "neighbours_A": {"Al": [2.22, 2.31, 2.37, 2.59], "Ni": [2.3, 2.79], "Mo": [2.6]}, "next_atom_beyond_those_A": 3.32, "Voronoi_volume_A3": 14.7, "moment_muB": 0.05}, "top": "A saddle that converged only to 0.18 eV/Å.", "top_over_its_two_ends_eV": {"r²SCAN": [1.41, 2.35]}, "top_over_the_lowest_form_eV": {"r²SCAN": 3.4}}, {"hop": 6, "between_forms": ["G", "J"], "atoms_that_move_A": [["Al", 2.75], ["Mo", 2.47]], "Mo_at_the_top": {"height_A": -3.16, "neighbours_A": {"Ni": [2.33, 2.43, 2.58, 2.93], "Al": [2.61, 2.62, 2.74, 2.76]}, "next_atom_beyond_those_A": 3.09, "Voronoi_volume_A3": 15.7}, "top_over_its_two_ends_eV": {"r²SCAN": [1.98, 1.12]}, "top_over_the_lowest_form_eV": {"r²SCAN": 3.4}}], "lowest_route_along_[001]": {"hops_in_a_repeat": 18, "repeat_A": {"[001]": 8.59, "[1-10]": 0.0}, "highest_hop": 3, "migration_barrier_eV": {"r²SCAN": 3.0, "PBEsol": 3.02, "RPBE": 2.68}}, "lowest_route_along_[1-10]": {"hops_in_a_repeat": 46, "repeat_A": {"[001]": 0.0, "[1-10]": 20.25}, "highest_hop": 6, "migration_barrier_eV": {"r²SCAN": 3.4, "PBEsol": 3.42, "RPBE": 3.28}}}], "result": {"in the perfect crystal": {"migration_barrier_eV": {"r²SCAN": 2.75, "PBEsol": 2.61, "RPBE": 2.35}}, "along [001]": {"migration_barrier_eV": {"r²SCAN": 3.0, "PBEsol": 3.02, "RPBE": 2.68}}, "along [1-10]": {"migration_barrier_eV": {"r²SCAN": 3.4, "PBEsol": 3.42, "RPBE": 3.28}}, "easiest_top_over_the_lowest_state_in_the_perfect_crystal_eV": {"r²SCAN": 1.17, "PBEsol": 1.32, "RPBE": 1.07}, "with_the_segregation_energy_counted": {"about": "That difference plus the segregation energy is the change in the activation energy of the flux that this defect carries, while it's dilute and in equilibrium with the perfect crystal. A strongly bound one soon fills its sites, and then gains less. Another defect may carry more."}, "second_code": "On the same structures and the relaxations' k-points, r²SCAN gives the easiest route a migration barrier of 2.99 eV in our DFT code and 3.00 eV in VASP, 0% apart.", "log10_rates": {"about": "The common logarithm of (kT/h) exp(−E/kT), per second, with that migration barrier as E. The prefactor is assumed, and entropies and correlation are left out, so it may be off by a few powers of ten. It's for a defect that is already there.", "at_100_C": {"perfect crystal": {"r²SCAN": -24.3, "PBEsol": -22.4, "RPBE": -18.8, "spread": 5.5}}, "at_400_C": {"perfect crystal": {"r²SCAN": -7.4, "PBEsol": -6.4, "RPBE": -4.4, "spread": 3.0}}}}, "structures": {"of": "Mo in place of Ni, with one Ni vacancy, at the interface, relaxed in r²SCAN", "cell_A": [[8.5906, 0.0, 0.0], [0.0, 20.2483, 0.0], [-0.2055, -1.1179, 22.9978]], "interface_at_z_A": 11.5, "symbols": "Al Al Al Al Al Al Al Al Al Al Al Al Al Al Al Si Si Si Si Si Si Si Si O O O O O O O O O O O O O O O O Ni Ni Ni Ni Ni Ni Ni Ni Ni Ni Ni Ni Ni Ni Ni Al Al Al Al Al Al Al Al Al Al Al Al Al Al Al Al Al Al Al Al Al Al Al Al Al Al Al Al Al Al Al Al Al Al Al Al Al Al Al Al Al Al Al Al Al Al Al Al Al Al Al Al Al Al Al Al Al Al Al Al Al Al Al Al Al Al Al Al Al Al Al Al Al Al Al O O O O O O O O O O O O O O O O Si Si Si Si Si Si Si Si O O O O O O O O O O O O O O O O Si Si Si Si Si Si Si Si O O O O O O O O O O O O O O O O Si Si Si Si Si Si Si Si O O O O O O O O O O O O O O O O Si Si Si Si Si Si Si Si O O O O O O O O O O O O O O O O Al Al Ni Ni Ni Ni Ni Ni Ni Ni Ni Ni Ni Ni Ni Ni Ni Ni Ni Ni Ni Ni Ni Ni Ni Ni Ni Ni Ni Ni Ni Ni Ni Ni Ni Ni Ni Ni Ni Ni Ni Ni Ni Ni Ni Ni Ni Ni Ni Ni Ni Ni Ni Ni Ni Ni Ni Ni Ni Ni Ni Ni Ni Ni Ni Ni Ni Ni Ni Ni Ni Ni Ni Ni Ni Ni Ni Mo", "lowest_form_A": [[0.32, 1.73, 0.01], [-0.1, 4.44, 22.55], [0.33, 8.46, 22.94], [0.19, 12.48, 23.0], [0.07, 16.78, 22.88], [2.83, 0.67, 22.97], [3.29, 5.0, 22.6], [2.36, 9.73, 21.54], [2.89, 12.56, 22.99], [3.01, 16.68, 22.89], [5.64, 0.66, 22.92], [6.07, 5.73, 0.18], [5.98, 9.55, 0.02], [5.87, 12.32, 22.56], [5.81, 16.92, 22.61], [6.15, -0.82, 20.42], [6.05, 14.71, 20.44], [5.92, 9.85, 20.38], [5.83, 4.63, 20.53], [1.69, 17.09, 20.41], [1.72, 12.2, 20.11], [1.8, 7.1, 20.4], [1.35, 2.23, 20.61], [6.41, 18.18, 21.43], [6.56, 13.49, 21.38], [6.09, 8.53, 21.29], [6.87, 3.85, 21.57], [2.34, 15.92, 21.35], [2.2, 10.68, 20.13], [2.33, 6.0, 21.45], [1.42, 0.97, 21.67], [5.23, 15.69, 21.45], [5.42, 11.06, 21.35], [4.89, 5.3, 21.72], [5.48, 0.41, 21.19], [1.46, 12.82, 21.64], [1.16, 8.38, 21.2], [1.01, 3.58, 21.42], [0.73, 17.83, 21.5], [7.41, 20.07, 0.19], [7.31, 3.6, 0.29], [7.67, 7.64, 0.39], [7.73, 11.6, 0.33], [7.57, 15.77, 0.08], [1.77, 19.88, 0.2], [2.13, 4.27, 0.26], [1.57, 7.4, 0.3], [1.76, 11.62, 0.53], [1.49, 14.75, 22.98], [4.41, 19.92, 0.24], [4.51, 3.78, 0.38], [3.17, 9.55, 0.44], [4.38, 11.6, 0.14], [4.62, 15.63, 0.08], [0.36, 3.67, 2.02], [0.38, 7.72, 2.26], [0.28, 11.74, 2.32], [0.32, 15.75, 1.97], [0.27, 19.83, 2.04], [3.12, 3.61, 2.24], [3.2, 7.75, 2.06], [3.27, 11.7, 2.25], [3.18, 15.76, 1.95], [3.12, 19.82, 2.12], [6.0, 3.68, 2.19], [6.0, 7.66, 2.08], [6.05, 11.72, 2.07], [6.06, 15.77, 1.98], [6.0, 19.87, 2.05], [0.32, 5.68, 4.13], [0.27, 9.73, 4.23], [0.29, 13.78, 4.11], [0.27, 17.79, 3.92], [0.28, 1.62, 4.07], [3.17, 5.68, 4.15], [3.21, 9.73, 4.22], [3.22, 13.77, 4.08], [3.18, 17.8, 3.94], [3.14, 1.61, 4.11], [6.02, 5.66, 4.09], [6.08, 9.72, 4.18], [6.03, 13.78, 4.05], [6.04, 17.81, 3.96], [6.04, 1.63, 4.09], [0.32, 7.73, 6.15], [0.3, 11.77, 6.26], [0.36, 15.79, 6.05], [0.28, 19.86, 6.08], [0.31, 3.68, 6.16], [3.2, 7.72, 6.16], [3.2, 11.76, 6.21], [3.14, 15.8, 6.05], [3.14, 19.86, 6.05], [3.12, 3.66, 6.15], [6.02, 7.7, 6.12], [6.05, 11.79, 6.24], [6.02, 15.8, 6.06], [6.04, 19.86, 6.05], [6.05, 3.66, 6.15], [0.25, 9.71, 8.34], [0.37, 13.8, 8.16], [0.35, 17.83, 7.97], [0.29, 1.66, 8.18], [0.31, 5.75, 8.13], [3.18, 9.75, 8.12], [3.21, 13.78, 8.21], [3.08, 17.87, 7.96], [3.13, 1.63, 8.07], [3.17, 5.71, 8.17], [6.09, 9.78, 8.26], [5.96, 13.9, 8.26], [6.03, 17.82, 7.96], [6.05, 1.6, 8.11], [6.07, 5.68, 8.09], [0.28, 11.74, 10.3], [0.23, 15.96, 10.28], [0.11, -0.32, 10.37], [0.47, 3.59, 10.84], [0.92, 7.88, 12.23], [3.27, 11.71, 10.36], [3.29, 15.91, 10.42], [3.26, -0.38, 10.16], [3.24, 3.75, 10.46], [3.12, 7.7, 10.43], [6.05, 11.67, 10.56], [6.0, 17.65, 11.69], [5.61, 1.02, 11.98], [5.98, 3.64, 10.04], [6.09, 7.91, 10.22], [4.49, 17.22, 12.5], [4.59, 12.4, 11.61], [4.98, 6.78, 13.19], [4.43, 1.68, 13.08], [0.08, 15.33, 11.94], [0.42, 9.34, 12.99], [0.7, 4.06, 12.6], [0.22, -0.44, 12.31], [7.13, 17.31, 12.96], [7.6, 11.25, 11.62], [7.15, 5.55, 12.46], [7.09, 1.48, 12.79], [3.14, 14.58, 11.66], [2.74, 7.86, 12.31], [3.72, 4.14, 12.24], [2.72, 19.16, 12.98], [8.16, 16.13, 13.22], [8.13, 10.66, 13.09], [8.41, 5.12, 13.38], [8.24, 0.61, 13.45], [3.94, 13.54, 12.65], [3.83, 7.78, 13.55], [4.03, 3.14, 13.49], [3.95, 18.3, 13.54], [5.19, 19.32, 13.85], [5.1, 14.3, 13.49], [4.43, 9.23, 13.95], [5.34, 4.12, 13.96], [0.94, 17.13, 13.66], [0.42, 11.88, 13.72], [0.66, 6.57, 13.78], [0.81, 1.58, 14.0], [7.56, 15.09, 14.31], [6.81, 10.36, 13.96], [7.78, 4.62, 14.79], [7.62, -0.26, 14.68], [2.94, 12.72, 13.67], [3.01, 7.19, 14.82], [2.94, 3.06, 14.67], [3.36, 17.51, 14.85], [6.13, -0.66, 15.15], [6.08, 14.56, 14.76], [5.72, 9.61, 14.86], [6.27, 4.38, 15.3], [1.79, 17.29, 15.12], [1.74, 12.15, 14.63], [1.49, 6.94, 15.23], [1.76, 2.07, 15.2], [6.14, 18.25, 16.02], [6.21, 13.14, 15.52], [6.29, 8.26, 15.56], [6.17, 3.07, 16.2], [1.49, 15.89, 15.8], [2.03, 10.76, 15.43], [1.45, 5.66, 16.19], [2.31, 0.73, 15.9], [5.49, 15.65, 15.8], [5.3, 10.66, 16.0], [5.73, 5.68, 16.06], [5.44, 0.54, 15.97], [1.44, 13.26, 15.77], [0.95, 8.31, 15.87], [1.0, 2.98, 16.3], [1.21, 18.53, 15.95], [5.79, 16.89, 16.8], [5.73, 12.08, 16.64], [6.04, 7.14, 16.7], [5.67, 1.76, 16.99], [1.53, 14.57, 16.7], [1.56, 9.68, 16.56], [1.26, 4.34, 17.12], [1.77, -0.47, 16.83], [4.47, 17.08, 17.73], [4.41, 12.57, 17.42], [4.78, 7.52, 17.62], [4.27, 2.11, 17.72], [0.23, 14.62, 17.67], [0.39, 10.27, 17.5], [-0.09, 4.6, 17.99], [0.54, 0.03, 17.73], [7.13, 16.62, 17.66], [6.95, 11.91, 17.67], [7.39, 7.0, 17.58], [6.82, 1.35, 18.03], [2.91, 14.66, 17.53], [2.85, 9.28, 17.43], [2.61, 4.17, 18.04], [3.04, -0.94, 17.68], [8.19, 15.81, 18.56], [8.06, 11.13, 18.52], [7.96, 5.96, 18.68], [8.09, 0.7, 18.75], [3.86, 13.7, 18.42], [3.87, 8.56, 18.45], [3.62, 3.13, 18.77], [3.91, 18.32, 18.61], [5.22, 19.06, 19.15], [5.12, 14.4, 19.15], [4.81, 9.62, 19.21], [4.87, 3.87, 19.51], [0.84, 16.7, 19.08], [0.36, 12.26, 19.26], [0.65, 6.58, 19.43], [0.22, 1.94, 19.52], [7.43, 15.33, 19.88], [7.33, 10.19, 19.62], [6.74, 5.65, 19.7], [7.61, -0.41, 19.81], [2.91, 13.12, 19.57], [3.04, 7.7, 19.56], [2.79, 2.32, 19.89], [2.96, 17.92, 19.86], [5.31, 5.34, 12.32], [1.35, 18.4, 12.24], [7.42, 1.66, 1.99], [7.56, 5.66, 2.06], [7.48, 9.67, 2.06], [7.42, 13.75, 1.91], [7.37, 17.82, 1.77], [1.72, 1.57, 2.05], [1.77, 5.72, 2.17], [1.7, 9.74, 2.33], [1.76, 13.72, 2.1], [1.74, 17.78, 1.9], [4.57, 1.62, 2.06], [4.49, 5.68, 2.05], [4.72, 9.72, 2.2], [4.7, 13.74, 1.83], [4.66, 17.8, 1.83], [7.49, 3.66, 4.1], [7.44, 7.66, 4.09], [7.42, 11.77, 4.23], [7.45, 15.77, 4.01], [7.46, 19.84, 4.04], [1.68, 3.64, 4.15], [1.8, 7.71, 4.17], [1.76, 11.74, 4.24], [1.75, 15.77, 3.96], [1.68, 19.84, 4.06], [4.59, 3.64, 4.15], [4.61, 7.69, 4.08], [4.67, 11.74, 4.21], [4.62, 15.8, 3.99], [4.6, 19.83, 4.05], [7.48, 5.71, 6.1], [7.47, 9.74, 6.27], [7.46, 13.8, 6.18], [7.49, 17.8, 5.98], [7.48, 1.65, 6.15], [1.75, 5.72, 6.16], [1.7, 9.77, 6.23], [1.77, 13.76, 6.15], [1.72, 17.85, 5.9], [1.68, 1.63, 6.13], [4.6, 5.66, 6.15], [4.67, 9.75, 6.23], [4.61, 13.79, 6.17], [4.57, 17.84, 6.0], [4.6, 1.65, 6.11], [7.4, 7.7, 8.08], [7.41, 11.87, 8.32], [7.59, 15.82, 8.03], [7.48, 19.86, 8.1], [7.54, 3.7, 8.19], [1.81, 7.76, 8.15], [1.78, 11.78, 8.27], [1.79, 15.77, 8.32], [1.68, 19.9, 8.16], [1.72, 3.7, 8.23], [4.61, 7.73, 8.15], [4.64, 11.76, 8.26], [4.47, 15.86, 8.06], [4.58, 19.86, 8.0], [4.53, 3.65, 8.13], [8.88, 7.71, 10.04], [7.52, 13.84, 9.96], [7.45, 17.91, 9.8], [7.44, 1.74, 10.07], [1.87, 9.77, 10.03], [1.78, 13.69, 10.13], [1.69, 17.9, 9.98], [1.78, 1.66, 10.02], [1.7, 5.68, 10.03], [4.54, 9.7, 9.99], [6.07, 15.91, 9.85], [5.94, 19.82, 10.14], [4.57, 1.67, 9.93], [4.7, 5.79, 9.99], [4.56, 17.85, 9.76], [7.48, 5.78, 10.36]], "top_of_the_easiest_route_A": [[0.32, 1.73, 0.01], [-0.1, 4.44, 22.55], [0.33, 8.46, 22.94], [0.19, 12.48, 23.0], [0.07, 16.78, 22.88], [2.83, 0.67, 22.97], [3.29, 5.0, 22.6], [2.36, 9.73, 21.54], [2.89, 12.56, 22.99], [3.01, 16.68, 22.89], [5.64, 0.66, 22.92], [6.07, 5.73, 0.18], [5.98, 9.55, 0.02], [5.87, 12.32, 22.56], [5.81, 16.92, 22.61], [6.15, -0.82, 20.42], [6.05, 14.71, 20.44], [5.92, 9.85, 20.38], [5.83, 4.63, 20.53], [1.69, 17.09, 20.41], [1.72, 12.2, 20.11], [1.8, 7.1, 20.4], [1.35, 2.23, 20.61], [6.41, 18.18, 21.43], [6.56, 13.49, 21.38], [6.09, 8.53, 21.29], [6.87, 3.85, 21.57], [2.34, 15.92, 21.35], [2.2, 10.68, 20.13], [2.33, 6.0, 21.45], [1.42, 0.97, 21.67], [5.23, 15.69, 21.45], [5.42, 11.06, 21.35], [4.89, 5.3, 21.72], [5.48, 0.41, 21.19], [1.46, 12.82, 21.64], [1.16, 8.38, 21.2], [1.01, 3.58, 21.42], [0.73, 17.83, 21.5], [7.41, 20.07, 0.19], [7.31, 3.6, 0.29], [7.67, 7.64, 0.39], [7.73, 11.6, 0.33], [7.57, 15.77, 0.08], [1.77, 19.88, 0.2], [2.13, 4.27, 0.26], [1.57, 7.4, 0.3], [1.76, 11.62, 0.53], [1.49, 14.75, 22.98], [4.41, 19.92, 0.24], [4.51, 3.78, 0.38], [3.17, 9.55, 0.44], [4.38, 11.6, 0.14], [4.62, 15.63, 0.08], [0.37, 3.69, 2.01], [0.38, 7.75, 2.26], [0.28, 11.76, 2.32], [0.32, 15.76, 1.99], [0.27, 19.84, 2.02], [3.11, 3.63, 2.24], [3.2, 7.77, 2.06], [3.28, 11.73, 2.26], [3.18, 15.77, 1.96], [3.13, 19.84, 2.1], [6.0, 3.7, 2.19], [6.01, 7.68, 2.08], [6.05, 11.74, 2.08], [6.05, 15.78, 2.0], [5.99, 19.89, 2.04], [0.32, 5.72, 4.14], [0.29, 9.77, 4.21], [0.29, 13.82, 4.11], [0.25, 17.82, 3.91], [0.28, 1.66, 4.02], [3.16, 5.72, 4.16], [3.23, 9.77, 4.21], [3.24, 13.81, 4.09], [3.2, 17.82, 3.95], [3.14, 1.65, 4.08], [6.04, 5.7, 4.1], [6.07, 9.76, 4.16], [6.04, 13.82, 4.08], [6.02, 17.84, 3.96], [6.02, 1.67, 4.06], [0.32, 7.78, 6.15], [0.3, 11.82, 6.26], [0.34, 15.85, 6.05], [0.26, 19.93, 6.0], [0.31, 3.75, 6.17], [3.21, 7.77, 6.16], [3.23, 11.8, 6.23], [3.13, 15.86, 6.12], [3.14, 19.95, 6.0], [3.11, 3.74, 6.14], [6.04, 7.75, 6.13], [6.08, 11.84, 6.28], [6.01, 15.87, 6.14], [6.05, 19.93, 6.02], [6.06, 3.74, 6.12], [0.31, 9.81, 8.2], [0.46, 13.97, 8.18], [0.3, 17.9, 7.84], [0.27, 1.74, 8.12], [0.29, 5.81, 8.22], [3.2, 9.79, 8.2], [3.23, 13.76, 8.23], [3.04, 18.04, 7.93], [3.1, 1.74, 8.05], [3.15, 5.76, 8.15], [6.11, 9.81, 8.18], [6.08, 13.86, 8.37], [5.97, 18.03, 8.1], [6.05, 1.7, 8.02], [6.08, 5.76, 8.1], [0.37, 11.85, 10.37], [0.69, 16.15, 10.13], [-0.28, -0.14, 10.59], [0.37, 3.65, 10.62], [0.93, 7.98, 12.23], [3.29, 11.66, 10.35], [4.15, 15.63, 11.23], [3.32, -0.3, 10.06], [3.22, 3.74, 10.45], [3.13, 7.75, 10.42], [6.1, 11.75, 10.59], [5.96, 17.87, 11.51], [5.6, 1.1, 11.92], [5.96, 3.75, 10.03], [6.12, 7.74, 10.23], [4.4, 17.19, 12.34], [4.63, 12.26, 11.71], [4.94, 6.8, 13.21], [4.33, 1.66, 12.99], [0.03, 15.46, 11.69], [0.44, 9.37, 13.11], [0.62, 4.16, 12.34], [0.11, -0.34, 12.43], [7.01, 17.33, 12.82], [7.67, 11.33, 11.72], [7.04, 5.58, 12.33], [6.95, 1.53, 12.93], [3.16, 14.39, 12.01], [2.75, 7.95, 12.3], [3.61, 4.14, 12.24], [2.67, 19.12, 13.05], [8.08, 16.18, 13.03], [8.16, 10.7, 13.18], [8.32, 5.15, 13.21], [8.12, 0.69, 13.58], [3.99, 13.27, 12.86], [3.8, 7.82, 13.56], [3.97, 3.12, 13.46], [3.88, 18.22, 13.53], [5.14, 19.16, 13.89], [5.15, 14.14, 13.6], [4.42, 9.26, 13.98], [5.27, 4.1, 13.92], [0.85, 17.14, 13.56], [0.44, 11.9, 13.85], [0.61, 6.57, 13.72], [0.7, 1.67, 14.08], [7.57, 15.09, 14.13], [6.8, 10.38, 13.99], [7.76, 4.56, 14.62], [7.55, -0.25, 14.78], [3.06, 12.44, 13.88], [2.94, 7.23, 14.8], [2.92, 3.02, 14.68], [3.3, 17.29, 14.73], [6.04, -0.68, 15.18], [6.19, 14.53, 14.79], [5.71, 9.64, 14.89], [6.27, 4.35, 15.22], [1.71, 17.19, 15.02], [1.76, 12.03, 14.78], [1.43, 6.89, 15.18], [1.74, 2.05, 15.24], [6.09, 18.28, 16.11], [6.41, 13.16, 15.62], [6.27, 8.3, 15.6], [6.19, 3.07, 16.15], [1.39, 15.8, 15.7], [1.98, 10.62, 15.52], [1.43, 5.58, 16.11], [2.27, 0.66, 15.86], [5.59, 15.66, 15.78], [5.29, 10.73, 16.0], [5.79, 5.68, 15.99], [5.33, 0.56, 15.93], [1.51, 13.17, 15.89], [0.87, 8.21, 15.93], [1.03, 2.92, 16.4], [1.23, 18.45, 15.89], [5.81, 16.88, 16.83], [5.76, 12.11, 16.67], [6.04, 7.12, 16.69], [5.67, 1.76, 16.95], [1.52, 14.55, 16.72], [1.5, 9.55, 16.63], [1.27, 4.33, 17.14], [1.77, -0.55, 16.79], [4.5, 17.02, 17.77], [4.42, 12.68, 17.35], [4.77, 7.45, 17.62], [4.29, 2.13, 17.71], [0.23, 14.6, 17.68], [0.34, 10.19, 17.56], [-0.07, 4.61, 18.0], [0.56, -0.05, 17.73], [7.17, 16.63, 17.67], [6.9, 11.86, 17.77], [7.38, 7.0, 17.59], [6.85, 1.31, 17.94], [2.9, 14.74, 17.55], [2.81, 9.17, 17.48], [2.63, 4.21, 18.04], [3.06, -1.02, 17.61], [8.2, 15.81, 18.57], [8.05, 11.1, 18.57], [7.96, 5.97, 18.69], [8.11, 0.68, 18.72], [3.84, 13.75, 18.41], [3.88, 8.51, 18.47], [3.63, 3.14, 18.77], [3.91, 18.29, 18.61], [5.21, 19.06, 19.16], [5.11, 14.41, 19.16], [4.84, 9.6, 19.18], [4.88, 3.87, 19.5], [0.86, 16.69, 19.08], [0.36, 12.26, 19.26], [0.66, 6.6, 19.4], [0.23, 1.91, 19.5], [7.43, 15.32, 19.89], [7.36, 10.18, 19.69], [6.76, 5.65, 19.71], [7.6, -0.41, 19.79], [2.9, 13.11, 19.52], [3.09, 7.67, 19.61], [2.79, 2.33, 19.88], [2.96, 17.93, 19.85], [5.23, 5.38, 12.29], [1.28, 18.56, 12.19], [7.41, 1.68, 1.98], [7.56, 5.69, 2.07], [7.48, 9.69, 2.05], [7.42, 13.76, 1.93], [7.37, 17.83, 1.77], [1.73, 1.58, 2.04], [1.76, 5.73, 2.18], [1.71, 9.78, 2.33], [1.76, 13.74, 2.1], [1.74, 17.79, 1.91], [4.56, 1.64, 2.04], [4.5, 5.7, 2.07], [4.72, 9.74, 2.18], [4.7, 13.75, 1.82], [4.66, 17.81, 1.83], [7.5, 3.69, 4.08], [7.45, 7.71, 4.11], [7.43, 11.82, 4.24], [7.43, 15.82, 4.04], [7.44, 19.88, 4.0], [1.68, 3.68, 4.16], [1.81, 7.76, 4.17], [1.78, 11.78, 4.25], [1.77, 15.8, 4.0], [1.68, 19.85, 4.02], [4.58, 3.69, 4.14], [4.62, 7.72, 4.08], [4.68, 11.8, 4.24], [4.62, 15.83, 4.04], [4.6, 19.86, 4.03], [7.5, 5.76, 6.14], [7.47, 9.78, 6.17], [7.5, 13.86, 6.22], [7.44, 17.87, 5.96], [7.48, 1.72, 6.07], [1.72, 5.79, 6.18], [1.76, 9.81, 6.21], [1.77, 13.78, 6.1], [1.71, 17.92, 5.86], [1.67, 1.71, 6.08], [4.6, 5.72, 6.15], [4.66, 9.78, 6.24], [4.63, 13.85, 6.21], [4.58, 17.9, 6.06], [4.59, 1.76, 6.06], [7.46, 7.8, 8.12], [7.48, 11.92, 8.42], [7.57, 15.92, 8.06], [7.5, 19.96, 8.07], [7.52, 3.77, 8.17], [1.79, 7.8, 8.13], [1.78, 11.86, 8.28], [3.25, 17.42, 10.12], [1.67, 20.01, 7.96], [1.7, 3.76, 8.29], [4.62, 7.76, 8.16], [4.68, 11.76, 8.29], [4.58, 20.03, 7.92], [4.54, 3.74, 8.09], [7.5, 9.68, 10.1], [7.75, 14.01, 10.1], [7.54, 17.93, 9.76], [7.35, 1.86, 9.98], [0.33, 7.7, 10.06], [1.73, 9.78, 10.06], [1.88, 13.77, 10.18], [1.31, 18.54, 9.87], [1.7, 1.63, 9.99], [1.75, 5.72, 10.04], [4.69, 9.69, 10.02], [6.21, 15.9, 10.04], [5.88, 19.84, 10.1], [4.6, 1.74, 9.85], [4.66, 5.8, 9.97], [7.43, 5.68, 10.14], [4.5, 15.95, 8.49]]}, "notes_on_the_results": {"doubts": ["For Mo in place of Ni, with one Ni vacancy, at the interface: its route along [1-10] passes a form with an atom on another element's site, and such routes weren't sought systematically.", "At the interface a lone Ni vacancy's lowest route passes through antisites in r²SCAN. Those weren't sought systematically beside the guest, so the guest's barrier may be too high, and its values don't compare with that vacancy's."]}, "run_times": ["search for forms and paths on the learned potential PET-MAD (319 atoms): 33,020 s on 16 vCPUs (AMD EPYC).", "r²SCAN relaxations of forms, paths and saddles in our DFT code, 27 runs (319 atoms): 22 to 582 s each on one H100.", "force constants on the learned potential PET-MAD, from which DFT's optimiser starts, 24 runs (319 atoms): 163 to 1,613 s each on 8 vCPUs (AMD EPYC, AMD EPYC 9755).", "search for forms and paths on the learned potential PET-MAD, 14 runs (127 to 319 atoms): 3 to 8,922 s each on 8 vCPUs (AMD EPYC, AMD EPYC 9755, Intel Xeon).", "r²SCAN single point, with a search for lower electronic states, in our DFT code, 24 runs (127 to 432 atoms): 38 to 193 s each on one H100.", "PBEsol stresses of the perfect crystal, for its lattice, in our DFT code (2 atoms): 5 s on 16 vCPUs (AMD EPYC).", "PBEsol single point, with a search for lower electronic states, in our DFT code, 7 runs (127 to 319 atoms): 23 to 50 s each on one H100.", "RPBE stresses of the perfect crystal, for its lattice, in our DFT code (2 atoms): 7 s on 16 vCPUs (AMD EPYC).", "RPBE single point, with a search for lower electronic states, in our DFT code, 7 runs (127 to 319 atoms): 22 to 63 s each on one H100.", "r²SCAN single point, with a search for lower electronic states, in our DFT code, 3 runs (128 to 320 atoms): 32 to 96 s each on one H200.", "PBEsol single point, with a search for lower electronic states, in our DFT code, 2 runs (128 to 320 atoms): 19 to 37 s each on one H200.", "RPBE single point, with a search for lower electronic states, in our DFT code, 2 runs (128 to 320 atoms): 20 to 40 s each on one H200.", "r²SCAN relaxations of forms, paths and saddles in our DFT code, 5 runs (127 atoms): 312 to 952 s each on 8 vCPUs (AMD EPYC 9755).", "r²SCAN relaxation in our DFT code (127 atoms): 299 s on 8 vCPUs (Intel Xeon).", "r²SCAN relaxation in our DFT code (431 atoms): 15 s on one H100."]}